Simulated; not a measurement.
{"formula": "GeAs", "space_group": "R3m", "property": "orbital make-up of the electronic states", "method": {"name": "r²SCAN+rVV10, with Löwdin's projections of the states", "program": "our DFT code", "known_error": "In our tests on 61 crystals, our DFT code and VASP agreed within 0.05 eV on a centre and 1 point on a share nine times in ten, but another choice of orbitals often changes a share by 10 to 60% of itself, and typically moves a centre by 0.1 eV, or by 0.3 for an early metal's d and 0.7 for a metal's p."}, "notes": ["Our DFT code projects the states on free atoms' orbitals, made orthogonal by Löwdin's method, and our own script averages over energy, so counts and shares are approximate.", "A shell's centre is the mean energy of the middle 80% of its filled states, over all its element's atoms, and its marks are the means around their 10% and 90% points. Its count includes its share of the bonds, so a formally empty shell has one too.", "Energies are from the Fermi level, and states are counted down to −17 eV. A shell may have gaps between its marks, so its centre is a mean and needn't be a level. Weight in a distant band can pull a mark far out, and the centre too.", "Densities of states are of both spins, and are converged to about 5%, except beside narrow peaks and in dips. Those at the Fermi level are averaged over about 0.1 eV, so beside a steep edge they take in its tail.", "The rest of the states lies in shells that aren't named, such as most elements' outer s, or in no orbital, as between the atoms."], "caution": "The crystal's structure or ground state is in some doubt; see the notes after the results.", "structure": {"cell": {"a": 3.765, "c": 23.579}, "sites": [["Ge", "3a", 0, 0, 0], ["Ge", "3a", 0, 0, 0.104], ["As", "3a", 0, 0, 0.2858], ["As", "3a", 0, 0, 0.485]], "relaxed_in": "r²SCAN+rVV10", "starting_structure": "a calculated one from the Alexandria database"}, "values": {"filled_shells": {"Ge 4s": {"electrons_per_atom": 1.3, "centre_eV": -9.87, "lower_mark_eV": -13.7, "upper_mark_eV": -5.5}, "Ge 4p": {"electrons_per_atom": 2.5, "centre_eV": null, "lower_mark_eV": null, "upper_mark_eV": -2.1}, "As 4s": {"electrons_per_atom": 1.7, "centre_eV": -11.17, "lower_mark_eV": -13.7, "upper_mark_eV": -4.5}, "As 4p": {"electrons_per_atom": 3.4, "centre_eV": -3.72, "lower_mark_eV": -8.2, "upper_mark_eV": -1.8}}, "states_at_the_fermi_level_per_eV_per_atom": 0.023, "mean_states_per_eV_per_atom_in_ranges_from_the_fermi_level": {"−1.5 to 0 eV": 0.087, "−0.3 to 0 eV": 0.02, "0 to 0.3 eV": 0.036, "0 to 1.5 eV": 0.34}, "shares_at_the_fermi_level_percent": {"As 4p": 52, "Ge 4s": 20, "Ge 4p": 18, "As 4s": 7, "the rest": 4}, "states_at_the_fermi_level_per_eV_per_atom_of_its_element": {"Ge 4s": 0.009, "Ge 4p": 0.008, "As 4s": 0.003, "As 4p": 0.024}}, "ground_state": {"method": "r²SCAN+rVV10", "program": "our DFT code", "energy_above_hull_meV_per_atom": 20, "magnetic_order": "none"}, "notes_on_the_results": {"notes": ["Part of Ge 4p lies far down, among the s bands, which pull its lower mark down to −11.7 eV, and can pull its centre too, which comes out at −4.93 eV, so neither is given as a value.", "Within 1.5 eV of the Fermi level the density of states, per eV and atom and averaged over about 0.1 eV, is highest (0.75) at the upper end of that range. Within 1.5 eV of the Fermi level it is lowest (0.016) at −0.05 eV.", "The remaining notes are on the crystal's structure and ground state.", "The crystal's relaxation began in space group Cm with 4 atoms in the primitive cell, and ended within 0.03 Å of the higher symmetry of space group R3m.", "The crystal lies 20 meV per atom above another structure of this formula, one from the Materials Project in space group C2/m.", "The ground state's bands, in r²SCAN+rVV10, touch or overlap only slightly, and that functional can close a real gap."]}, "run_times": {"this_property": ["Our DFT code, r²SCAN+rVV10 single point with density of states (4 atoms, 11×11×11 k-mesh, 20×20×20 k-mesh for the density of states): 28 s on 16 vCPUs (AMD EPYC)."]}}